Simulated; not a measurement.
{"material": "Cu(111) on SiC(11−20) (4H structure)", "family": "metal films on covalent crystals", "design": {"metal": "Cu(111)", "substrate": "4H-SiC(11-20)"}, "interface": "Cu(111) on SiC(11−20) (4H structure)", "metal_structure": "fcc", "model": "A clean film on a clean face, at 0 K. It is strained to a common cell with at least six of its atoms to a layer, and never to a smaller one or a multiple of that, even where the two lattices match, so it usually meets the face at many different sites. The work of adhesion is the work to part them, or twice the metal's surface energy if that is less. The contact angle follows from it by the Young–Dupré equation.", "method": "r²SCAN+rVV10 with PAW at 450 eV, in the DFT code. The learned potential PET-MAD searched for the face's reconstruction and the film's placing, and DFT relaxed the lowest that it found, with the ceramic's lower half held and the film's outer layers rigid. There is no dipole correction. Each material's crystal and surface energy, and an insulator's band edges, were calculated once beforehand, and aren't among this design's timed runs.", "check_against_measurements": {"summary": "This method failed its check. The work of adhesion was compared with published wetting, mostly read at second hand. Nearly all is of liquid drops, whose works were divided by 0.78, the median ratio of the liquids' measured tensions to the calculated surface energies. On 27 pairs, changes were 0.65 J/m² off, where 0.45 was allowed and predicting none gives 0.61, and the values were 0.7 J/m² too high on average, perhaps because the measured faces were oxidised. Changes of metal on one crystal were 0.44 off, against 0.70, and changes of crystal 0.92, against 0.36. The angle was not scored, and the height and the barrier are unchecked. Only six of the listed crystals were compared, and no film of Sb, Bi or a compound.", "properties": {}}, "work_of_adhesion_J_per_m2": 2.67, "work_to_part_J_per_m2": 2.67, "work_to_part_before_sides_relax_J_per_m2": 3.36, "work_to_part_by_PET_MAD_J_per_m2": 2.3, "given_back_as_sides_relax_J_per_m2": {"film": 0.2, "ceramic": 0.48}, "contact_angle_degrees": 64, "metal_surface_energy_J_per_m2": 1.85, "ceramic_surface_energy_mean_of_both_faces_J_per_m2": 3.26, "first_layer_above_highest_ceramic_atom_angstrom": 1.84, "first_layer_to_nearest_ceramic_atom": {"Cu–Si": {"least_angstrom": 2.26, "mean_angstrom": 2.49, "film_atoms": 19, "film_atoms_near_the_least": 13, "near_means_within_angstrom": 0.35}, "Cu–C": {"least_angstrom": 2.0, "mean_angstrom": 2.4, "film_atoms": 19, "film_atoms_near_the_least": 12, "near_means_within_angstrom": 0.35}}, "in_the_top_angstrom_of_a_cell_of_the_bare_face": "4 C and 4 Si", "area_angstrom2": 107.2, "film_principal_strains": [0.0591, -0.0295], "angle_as_laid_between_film_shortest_in_plane_bond_and_face_shortest_repeat_degrees": 25.3, "k_mesh": [3, 3, 1], "electron_barrier_with_HSE06_edges_eV": 1.59, "ceramic_HSE06_gap_on_its_mesh_eV": 3.14, "barrier_range_over_the_middle_atoms_eV": 0.19, "barrier_definition": "The bulk's HSE06 conduction edge, lined up on the electrostatic potential at the slab's middle atoms, less the slab's r²SCAN+rVV10 Fermi level. The range is the span of those atoms' line-ups. That span is between single sites of a thin, relaxed slab, and isn't the mean's error. In 173 test designs the innermost atoms alone moved the mean by at most about 0.25 eV.", "bulk_HSE06_and_r2SCAN_edges_seconds_on_16_CPUs": 20, "crystals": ["SiC is indexed in P63mc, with a = 3.075 Å, c = 10.067 Å, as DFT relaxed it. It started from the Materials Project's entry mp-11714, which PET-MAD relaxed first."], "structure_relaxed_by_PET_MAD": {"cell_angstrom": [[-10.651, 0.0, 0.0], [-5.326, -10.067, 0.0], [0.0, 0.0, 26.796]], "elements": ["Si", "Si", "Si", "Si", "Si", "Si", "Si", "Si", "C", "C", "C", "C", "C", "C", "C", "C", "Si", "Si", "Si", "Si", "Si", "Si", "Si", "Si", "C", "C", "C", "C", "C", "C", "C", "C", "Si", "Si", "Si", "Si", "Si", "Si", "Si", "Si", "C", "C", "C", "C", "C", "C", "C", "C", "Si", "Si", "Si", "Si", "Si", "Si", "C", "C", "C", "C", "C", "C", "Si", "Si", "C", "C", "Si", "Si", "Si", "Si", "Si", "Si", "Si", "Si", "C", "C", "C", "C", "C", "C", "C", "C", "Si", "Si", "Si", "Si", "C", "C", "C", "C", "Si", "Si", "Si", "Si", "C", "C", "C", "C", "Cu", "Cu", "Cu", "Cu", "Cu", "Cu", "Cu", "Cu", "Cu", "Cu", "Cu", "Cu", "Cu", "Cu", "Cu", "Cu", "Cu", "Cu", "Cu", "Cu", "Cu", "Cu", "Cu", "Cu", "Cu", "Cu", "Cu", "Cu", "Cu", "Cu", "Cu", "Cu", "Cu", "Cu", "Cu", "Cu", "Cu", "Cu", "Cu", "Cu", "Cu", "Cu", "Cu", "Cu", "Cu", "Cu", "Cu", "Cu", "Cu", "Cu", "Cu", "Cu", "Cu", "Cu", "Cu", "Cu", "Cu", "Cu", "Cu", "Cu", "Cu", "Cu", "Cu", "Cu", "Cu", "Cu", "Cu", "Cu", "Cu", "Cu", "Cu", "Cu", "Cu", "Cu", "Cu", "Cu"], "positions_angstrom": [[-8.155, -0.104, 5.727], [-2.83, -0.104, 5.727], [-7.819, -5.138, 5.728], [-13.144, -5.138, 5.728], [-6.4, -2.604, 5.771], [-11.726, -2.604, 5.771], [-9.574, -7.636, 5.772], [-4.248, -7.636, 5.772], [-7.981, -1.846, 5.5], [-2.655, -1.846, 5.5], [-7.993, -6.879, 5.5], [-13.319, -6.879, 5.5], [-6.244, -4.338, 5.589], [-11.57, -4.338, 5.589], [-9.731, -9.37, 5.589], [-15.056, -9.37, 5.589], [-5.33, -10.048, 7.027], [-10.656, -10.048, 7.027], [-10.645, -5.015, 7.027], [-5.32, -5.015, 7.027], [-8.868, -2.502, 6.996], [-3.543, -2.502, 6.996], [-7.107, -7.535, 6.996], [-12.432, -7.535, 6.996], [-10.629, -1.859, 7.049], [-5.304, -1.859, 7.049], [-10.671, -6.892, 7.049], [-5.346, -6.892, 7.049], [-8.89, -4.386, 7.034], [-3.564, -4.386, 7.034], [-7.086, -9.419, 7.034], [-12.411, -9.419, 7.034], [-7.988, -0.0, 8.603], [-2.663, -0.0, 8.603], [-7.988, -5.033, 8.603], [-2.663, -5.033, 8.603], [-6.213, -2.517, 8.603], [-11.539, -2.517, 8.603], [-9.764, -7.55, 8.603], [-4.438, -7.55, 8.603], [-7.988, -1.887, 8.603], [-2.663, -1.887, 8.603], [-7.988, -6.92, 8.603], [-13.314, -6.92, 8.603], [-6.213, -4.41, 8.603], [-11.539, -4.41, 8.603], [-9.764, -9.443, 8.603], [-15.089, -9.443, 8.603], [-0.002, -0.001, 10.131], [-5.32, -0.001, 10.139], [-10.652, -5.036, 10.136], [-5.327, -5.034, 10.141], [-8.878, -2.524, 10.127], [-3.556, -2.52, 10.128], [-10.652, -1.888, 10.132], [-5.327, -1.891, 10.15], [-10.647, -6.922, 10.136], [-5.328, -6.919, 10.143], [-8.873, -4.415, 10.149], [-3.553, -4.41, 10.142], [-7.098, -7.55, 10.137], [-12.422, -7.553, 10.132], [-7.1, -9.442, 10.15], [-12.422, -9.444, 10.135], [-13.32, -10.071, 11.685], [-7.982, -10.068, 11.716], [-7.988, -5.031, 11.723], [-2.661, -5.039, 11.703], [-6.214, -2.526, 11.712], [-11.549, -2.524, 11.679], [-9.755, -7.554, 11.693], [-4.434, -7.559, 11.693], [-7.97, -1.883, 11.658], [-2.657, -1.873, 11.662], [-7.989, -6.913, 11.687], [-13.337, -6.91, 11.66], [-6.224, -4.409, 11.695], [-11.558, -4.398, 11.665], [-9.734, -9.433, 11.676], [-15.08, -9.433, 11.663], [-0.012, -0.049, 13.142], [-5.355, -0.016, 13.146], [-10.634, -5.066, 13.141], [-5.291, -5.08, 13.177], [-10.646, -1.874, 13.144], [-5.348, -1.874, 13.237], [-10.671, -6.901, 13.153], [-5.292, -6.95, 13.228], [-8.935, -2.521, 13.103], [-3.6, -2.535, 13.117], [-7.04, -7.59, 13.142], [-12.386, -7.574, 13.121], [-8.9, -4.388, 13.238], [-3.551, -4.381, 13.202], [-7.104, -9.456, 13.277], [-12.397, -9.426, 13.143], [-17.044, -4.098, 15.159], [-10.799, -4.606, 15.381], [-19.081, -5.628, 14.919], [-14.777, -5.071, 15.217], [-12.643, -6.258, 15.178], [-21.016, -7.294, 15.098], [-16.841, -6.622, 15.18], [-14.662, -7.718, 14.796], [-12.516, -8.932, 15.143], [-20.75, -9.821, 15.343], [-18.784, -8.322, 15.09], [-16.541, -9.334, 15.258], [-14.391, -10.541, 15.08], [-22.825, -11.6, 14.835], [-18.541, -10.882, 14.853], [-11.021, -2.062, 15.117], [-19.315, -3.162, 15.274], [-15.242, -2.32, 15.239], [-12.96, -3.545, 14.899], [-17.799, -2.779, 17.174], [-11.406, -3.271, 17.246], [-19.807, -4.441, 17.252], [-15.562, -3.845, 17.225], [-13.295, -4.889, 17.19], [-11.108, -6.054, 17.255], [-17.557, -5.431, 17.196], [-15.28, -6.504, 17.178], [-13.089, -7.602, 17.17], [-21.502, -8.6, 17.237], [-19.496, -7.029, 17.102], [-17.261, -8.065, 17.227], [-14.999, -9.148, 17.13], [-12.784, -10.274, 17.164], [-19.186, -9.681, 17.206], [-16.976, -10.758, 17.198], [-9.424, -1.769, 17.196], [-21.2, -11.256, 17.279], [-13.604, -2.226, 17.064], [-7.899, -1.534, 19.24], [-12.104, -2.064, 19.24], [-9.861, -3.124, 19.24], [-16.308, -2.594, 19.24], [-14.066, -3.654, 19.24], [-11.823, -4.713, 19.24], [-18.27, -4.184, 19.24], [-16.028, -5.243, 19.24], [-13.785, -6.303, 19.24], [-11.543, -7.362, 19.24], [-20.232, -5.773, 19.24], [-17.99, -6.833, 19.24], [-15.747, -7.892, 19.24], [-13.505, -8.952, 19.24], [-19.952, -8.422, 19.24], [-17.71, -9.482, 19.24], [-15.467, -10.541, 19.24], [-21.914, -10.012, 19.24], [-19.672, -11.071, 19.24], [-16.869, -4.007, 21.296], [-10.422, -4.537, 21.296], [-18.831, -5.596, 21.296], [-14.626, -5.067, 21.296], [-12.384, -6.126, 21.296], [-20.793, -7.186, 21.296], [-16.588, -6.656, 21.296], [-14.346, -7.716, 21.296], [-12.104, -8.775, 21.296], [-20.512, -9.835, 21.296], [-18.55, -8.246, 21.296], [-16.308, -9.305, 21.296], [-14.066, -10.365, 21.296], [-22.474, -11.424, 21.296], [-18.27, -10.895, 21.296], [-10.702, -1.888, 21.296], [-19.111, -2.947, 21.296], [-14.906, -2.418, 21.296], [-12.664, -3.477, 21.296]]}, "structure_relaxed_by_DFT": {"cell_angstrom": [[-10.651, 0.0, 0.0], [-5.326, -10.067, 0.0], [0.0, 0.0, 26.796]], "elements": ["Si", "Si", "Si", "Si", "Si", "Si", "Si", "Si", "C", "C", "C", "C", "C", "C", "C", "C", "Si", "Si", "Si", "Si", "Si", "Si", "Si", "Si", "C", "C", "C", "C", "C", "C", "C", "C", "Si", "Si", "Si", "Si", "Si", "Si", "Si", "Si", "C", "C", "C", "C", "C", "C", "C", "C", "Si", "Si", "Si", "Si", "Si", "Si", "C", "C", "C", "C", "C", "C", "Si", "Si", "C", "C", "Si", "Si", "Si", "Si", "Si", "Si", "Si", "Si", "C", "C", "C", "C", "C", "C", "C", "C", "Si", "Si", "Si", "Si", "C", "C", "C", "C", "Si", "Si", "Si", "Si", "C", "C", "C", "C", "Cu", "Cu", "Cu", "Cu", "Cu", "Cu", "Cu", "Cu", "Cu", "Cu", "Cu", "Cu", "Cu", "Cu", "Cu", "Cu", "Cu", "Cu", "Cu", "Cu", "Cu", "Cu", "Cu", "Cu", "Cu", "Cu", "Cu", "Cu", "Cu", "Cu", "Cu", "Cu", "Cu", "Cu", "Cu", "Cu", "Cu", "Cu", "Cu", "Cu", "Cu", "Cu", "Cu", "Cu", "Cu", "Cu", "Cu", "Cu", "Cu", "Cu", "Cu", "Cu", "Cu", "Cu", "Cu", "Cu", "Cu", "Cu", "Cu", "Cu", "Cu", "Cu", "Cu", "Cu", "Cu", "Cu", "Cu", "Cu", "Cu", "Cu", "Cu", "Cu", "Cu", "Cu", "Cu", "Cu"], "positions_angstrom": [[-8.155, -0.104, 5.727], [-2.83, -0.104, 5.727], [-7.819, -5.138, 5.728], [-13.144, -5.138, 5.728], [-6.4, -2.604, 5.771], [-11.726, -2.604, 5.771], [-9.574, -7.636, 5.772], [-4.248, -7.636, 5.772], [-7.981, -1.846, 5.5], [-2.655, -1.846, 5.5], [-7.993, -6.879, 5.5], [-13.319, -6.879, 5.5], [-6.244, -4.338, 5.589], [-11.57, -4.338, 5.589], [-9.731, -9.37, 5.589], [-15.056, -9.37, 5.589], [-5.33, -10.048, 7.027], [-10.656, -10.048, 7.027], [-10.645, -5.015, 7.027], [-5.32, -5.015, 7.027], [-8.868, -2.502, 6.996], [-3.543, -2.502, 6.996], [-7.107, -7.535, 6.996], [-12.432, -7.535, 6.996], [-10.629, -1.859, 7.049], [-5.304, -1.859, 7.049], [-10.671, -6.892, 7.049], [-5.346, -6.892, 7.049], [-8.89, -4.386, 7.034], [-3.564, -4.386, 7.034], [-7.086, -9.419, 7.034], [-12.411, -9.419, 7.034], [-7.988, -0.0, 8.603], [-2.663, -0.0, 8.603], [-7.988, -5.033, 8.603], [-2.663, -5.033, 8.603], [-6.213, -2.517, 8.603], [-11.539, -2.517, 8.603], [-9.764, -7.55, 8.603], [-4.438, -7.55, 8.603], [-7.988, -1.887, 8.603], [-2.663, -1.887, 8.603], [-7.988, -6.92, 8.603], [-13.314, -6.92, 8.603], [-6.213, -4.41, 8.603], [-11.539, -4.41, 8.603], [-9.764, -9.443, 8.603], [-15.089, -9.443, 8.603], [0.0, -0.001, 10.129], [-5.319, 0.0, 10.14], [-10.654, -5.035, 10.134], [-5.33, -5.034, 10.138], [-8.88, -2.521, 10.123], [-3.558, -2.516, 10.124], [-10.652, -1.886, 10.13], [-5.326, -1.887, 10.146], [-10.649, -6.92, 10.135], [-5.331, -6.917, 10.14], [-8.878, -4.411, 10.14], [-3.56, -4.404, 10.134], [-7.099, -7.549, 10.129], [-12.423, -7.55, 10.125], [-7.095, -9.439, 10.142], [-12.418, -9.439, 10.127], [-13.321, -10.071, 11.668], [-7.977, -10.068, 11.706], [-7.991, -5.036, 11.706], [-2.666, -5.038, 11.685], [-6.223, -2.527, 11.7], [-11.562, -2.524, 11.669], [-9.749, -7.554, 11.686], [-4.429, -7.558, 11.683], [-7.973, -1.88, 11.646], [-2.661, -1.87, 11.653], [-7.987, -6.912, 11.673], [-13.338, -6.906, 11.641], [-6.231, -4.407, 11.685], [-11.568, -4.394, 11.653], [-9.728, -9.429, 11.672], [-15.075, -9.431, 11.653], [-0.001, -0.042, 13.139], [-5.352, -0.009, 13.146], [-10.647, -5.057, 13.134], [-5.294, -5.066, 13.167], [-10.636, -1.868, 13.117], [-5.351, -1.866, 13.208], [-10.69, -6.888, 13.123], [-5.289, -6.936, 13.205], [-8.927, -2.524, 13.103], [-3.604, -2.524, 13.114], [-7.04, -7.586, 13.127], [-12.404, -7.562, 13.114], [-8.916, -4.388, 13.188], [-3.557, -4.368, 13.165], [-7.087, -9.446, 13.235], [-12.381, -9.407, 13.091], [-17.035, -4.077, 15.105], [-10.769, -4.59, 15.35], [-19.072, -5.585, 14.883], [-14.776, -5.087, 15.18], [-12.629, -6.224, 15.126], [-21.001, -7.277, 15.054], [-16.845, -6.622, 15.142], [-14.647, -7.697, 14.78], [-12.508, -8.941, 15.093], [-20.763, -9.812, 15.324], [-18.783, -8.33, 15.061], [-16.518, -9.316, 15.226], [-14.386, -10.515, 15.064], [-22.818, -11.554, 14.816], [-18.536, -10.882, 14.854], [-11.025, -2.05, 15.076], [-19.299, -3.11, 15.268], [-15.25, -2.325, 15.214], [-12.954, -3.547, 14.883], [-17.772, -2.77, 17.14], [-11.378, -3.263, 17.197], [-19.784, -4.431, 17.197], [-15.548, -3.846, 17.178], [-13.28, -4.882, 17.14], [-11.088, -6.045, 17.202], [-17.54, -5.414, 17.145], [-15.266, -6.502, 17.129], [-13.07, -7.586, 17.106], [-21.475, -8.578, 17.188], [-19.48, -7.006, 17.057], [-17.25, -8.061, 17.179], [-14.984, -9.131, 17.098], [-12.757, -10.249, 17.121], [-19.167, -9.676, 17.152], [-16.963, -10.756, 17.142], [-9.405, -1.749, 17.157], [-21.182, -11.251, 17.233], [-13.59, -2.233, 17.028], [-7.893, -1.526, 19.174], [-12.097, -2.056, 19.174], [-9.855, -3.115, 19.174], [-16.302, -2.586, 19.174], [-14.059, -3.645, 19.174], [-11.817, -4.705, 19.174], [-18.264, -4.175, 19.174], [-16.021, -5.235, 19.174], [-13.779, -6.294, 19.174], [-11.536, -7.354, 19.174], [-20.226, -5.764, 19.174], [-17.983, -6.824, 19.174], [-15.741, -7.884, 19.174], [-13.499, -8.944, 19.174], [-19.945, -8.414, 19.174], [-17.703, -9.473, 19.174], [-15.461, -10.533, 19.174], [-21.907, -10.003, 19.174], [-19.665, -11.063, 19.174], [-16.862, -3.998, 21.23], [-10.415, -4.528, 21.23], [-18.824, -5.588, 21.23], [-14.62, -5.058, 21.23], [-12.377, -6.118, 21.23], [-20.786, -7.177, 21.23], [-16.582, -6.648, 21.23], [-14.34, -7.707, 21.23], [-12.097, -8.767, 21.23], [-20.506, -9.826, 21.23], [-18.544, -8.237, 21.23], [-16.302, -9.297, 21.23], [-14.059, -10.356, 21.23], [-22.468, -11.416, 21.23], [-18.264, -10.886, 21.23], [-10.696, -1.879, 21.23], [-19.104, -2.939, 21.23], [-14.9, -2.409, 21.23], [-12.658, -3.469, 21.23]]}, "run_times": ["search of a film's placings with PET-MAD (172 atoms): 136 s on 16 vCPUs (AMD EPYC).", "r²SCAN+rVV10 relaxation of a slab, 5 runs (76 to 172 atoms): 102 to 1,251 s each on 16 vCPUs (AMD EPYC, Intel Xeon).", "r²SCAN+rVV10 levels of a slab (172 atoms): 227 s on 16 vCPUs (AMD EPYC)."]}